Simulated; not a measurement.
{"formula": "Zr6MnSb2", "space_group": "P-62m", "property": "magnetocrystalline anisotropy and orbital moments", "method": {"name": "r²SCAN with spin–orbit coupling, in the projected form, by second variation, summed by tetrahedra", "program": "dft", "known_error": "On 20 ferromagnetic metals in our tests, given their measured structures and orders, it had the measured easy direction for 16 and the anisotropy constant within a factor of two for 10, but another order can reverse its sign. r²SCAN has no unique form for spins that can tilt. On 60 random magnets with small cells, in the DFT code but with smearing, older PAW data and coarser k-meshes, the spin–orbit part in its multicollinear form, which we trust less, differed from the projected form's by a median of 21%, and had the other sign for 6. In the projected form, second variation came within 10% of self-consistent runs for 56 of the 58 of those that had both."}, "notes": ["The anisotropy is for 0 K, and includes the dipolar energy. We haven't tested the orbital moments against measurements.", "An element's sites are numbered as they come in the structure.", "The remaining notes are on the crystal's structure and ground state.", "r²SCAN can give a metal moments that are too large, or that the real one lacks, and can choose the wrong order."], "values": {"anisotropy_constant_MJ_per_m3": 0.21, "anisotropy_energy_meV_per_magnetic_atom": 0.25, "easy_axis": "c", "direction_is_clear_of_the_k_point_error": true, "orbital_moments_μB": {"spins along c": {"Zr1": 0.0, "Zr2": -0.005, "Mn": -0.003}, "spins along [210]": {"Zr1": -0.007, "Zr2": -0.004, "Mn": -0.007}}}, "structure": {"cell": {"a": 7.754, "c": 3.773}, "sites": [["Zr", "3f", 0.4022, 0, 0], ["Zr", "3g", 0.7575, 0, 0.5], ["Mn", "1a", 0, 0, 0], ["Sb", "2d", "1/3", "2/3", 0.5]], "relaxed_in": "r²SCAN", "starting_structure": "a calculated one from the Open Quantum Materials Database"}, "ground_state": {"method": "r²SCAN", "program": "dft", "energy_above_hull_meV_per_atom": 0, "magnetic_order": "antiferromagnetic"}, "notes_on_the_results": {"notes": ["In the calculated order, spins are parallel out to 7.55 Å, and opposed in 2/3 of the Mn–Mn pairs at 7.75 Å and in 2/3 at 8.62 Å. The real crystal's pattern can be another.", "Spin–orbit coupling is added to the collinear state by second variation. In r²SCAN the spin moments within atomic spheres are Zr1 ±0.04 and 0.00; Zr2 ±0.08; Mn ±2.97 μB.", "The easiest direction is c. Spins along [210] cost 0.254 meV per magnetic atom more, and along b, the hardest, 0.256. The barrier between the first two is K = 0.207 MJ/m³, to within about 0.012 from the k-points and how they are summed. The order has less symmetry than the crystal, and this is for the domain whose spins are reversed by the shortest step along [110] and kept by that along b.", "In meV per magnetic atom, the energy along [210] less that along c is made of +0.253 from spin–orbit coupling in second variation with smearing, −0.023 from removing the smearing and +0.025 from the dipolar fields between the atoms (without a sample's shape). Half the change in each element's spin–orbit energy is Zr +0.171, Mn +0.059, Sb +0.016. That splits what two elements cause together equally between them, and would add up to the first part if second order were exact.", "Orbital moments are means over a site's atoms, projected on orthogonalised (Löwdin) atomic orbitals, in second variation, and positive where parallel to the atom's spin.", "The dipolar part is summed over the spin density of the run without spin–orbit coupling. It leaves out each atom's field on itself, taking an atom to be all the points that lie nearest to it. With touching spheres as the atoms, it would be +0.021 meV per magnetic atom, in place of +0.025.", "In its projected form, r²SCAN sees the spin density only along the direction that is being tested, so a tilt of the spins away from that direction has no exchange field.", "The finest k-mesh has 1,200 points. The directions' energies are summed on it by tetrahedra, which have no smearing but converge more slowly with the k-mesh. The density, the spin and orbital moments and the elements' shares have a Gaussian smearing of 0.1 eV. The PAW data and the cutoff, of 528 eV, are the defaults of the DFT code."]}, "run_times": {"this_property": ["r²SCAN single point (18 atoms, 150 k-points, spin-polarised): 50 s on 8 vCPUs (Intel Xeon).", "NumPy and SciPy, dipolar sum over the spin density: 9 s on 8 vCPUs (Intel Xeon).", "r²SCAN single point with force-theorem magnetic anisotropy, continued from the converged state (18 atoms, 150 k-points, 1,200-point k-mesh for the non-self-consistent bands, spin-polarised): 16 min on 8 vCPUs (Intel Xeon).", "Together these used 2.3 vCPU-hours."]}}